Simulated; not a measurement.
{"formula": "Cs2TlCa2Cl7", "space_group": "I4/mmm", "property": "Bader charges", "method": {"name": "r²SCAN+rVV10, with Bader's analysis of the density", "program": "our DFT code", "known_error": "In our tests on over 100 crystals, our DFT code's and VASP's mean charges of an element differed by 0.01 e in the median, and by about 0.3 e at most, in perchlorates, where our DFT code's match a calculation with all the electrons."}, "notes": ["A Bader charge is not an oxidation state: in a salt it's usually smaller, and in an alloy it also counts how the atoms share the space.", "Our own script averages the atoms' charges, and gives any maximum of the density on a bond between two like atoms of a non-metal or metalloid to those atoms.", "The values leave out spin–orbit coupling.", "The remaining notes are on the crystal's structure and ground state.", "Without spin–orbit coupling, the gap in r²SCAN+rVV10 of a halide of Tl or Pb is typically about 10% too narrow.", "With spin–orbit coupling a gap in r²SCAN+rVV10 is usually too narrow, so it needn't be nearer the real one than the gap without."], "structure": {"cell": {"a": 5.316, "c": 27.528}, "sites": [["Cs", "4e", 0, 0, 0.1814], ["Tl", "2a", 0, 0, 0], ["Ca", "4e", 0, 0, 0.403], ["Cl", "2b", 0, 0, 0.5], ["Cl", "4e", 0, 0, 0.3053], ["Cl", "8g", 0, 0.5, 0.0917]], "relaxed_in": "r²SCAN+rVV10", "starting_structure": "a calculated one from the Alexandria database"}, "values": {"mean_charges_e": {"Cs": 0.87, "Tl": 0.83, "Ca": 1.58, "Cl": -0.82}, "mean_basin_volumes_Å3": {"Cs": 39.3, "Tl": 35.1, "Ca": 12.4, "Cl": 34.3}}, "ground_state": {"method": "r²SCAN+rVV10", "program": "our DFT code", "energy_above_hull_meV_per_atom": 44, "magnetic_order": "none"}, "notes_on_the_results": {"notes": ["The basins leave out 3% of the cell, where the density is under 0.001 electrons per bohr³."]}, "run_times": {"this_property": ["Our DFT code, r²SCAN+rVV10 single point with Bader charges (12 atoms, 100 k-points): 29 s on 4 vCPUs (Intel Xeon)."]}}